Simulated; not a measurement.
{"formula": "HgIn2S4", "space_group": "Fd-3m", "property": "relaxed structure and ground state", "method": {"name": "r²SCAN+D3", "program": "dft", "in_general": "The crystal is relaxed with density functional theory in a plane-wave PAW code, using r²SCAN+D3, with spin. That is r²SCAN, a meta-GGA functional, with the D3(BJ) correction for dispersion forces. DFT starts from a learned potential's guess (PET-MAD or PET-OMat) where that lies near the starting structure, and from the starting structure too where the guess goes far. A few collinear magnetic orders are tried wherever a moment survives, and the relaxation keeps the starting symmetry unless such an order lowers it. All this is at 0 K, for perfectly ordered crystals, without zero-point energy, spin–orbit coupling or a Hubbard U. D3 adds an attraction between pairs of atoms, whose strength goes by their elements and their numbers of neighbours. It is used with Becke–Johnson damping and without its three-body term. D4 has one, but its pair terms differ too, since they depend on charges and have other fitted numbers. In the binding between layers, chains or molecules, that difference outweighed the triples in about half of 38 crystals that we compared. For some elements the pairs' strength can change abruptly with the number of neighbours, which put steps of up to 75 meV per atom in the energies of their measured crystals as we scaled the cells. Such steps turned up with Cr, Mn, Fe, Co, Ni, Ge, Mo, Tc, Ru, Pd, In, Sn, W, Re, Tl and Pb, though seldom with some of them."}, "notes": ["The dispersion term of r²SCAN+D3 can change abruptly with an atom's number of neighbours. As we scaled measured crystals' cells, this put steps of up to 5 meV per atom in the energies of some with In. We didn't check this crystal or its elements' references for such a step. One could make its cell and energy wrong."], "structure": {"origin_choice": 2, "cell": {"a": 10.89}, "sites": [["Hg", "8a", 0.125, 0.125, 0.125], ["In", "16d", 0.5, 0.5, 0.5], ["S", "32e", 0.2599, 0.2599, 0.2599]], "relaxed_in": "r²SCAN+D3", "starting_structure": "a measured one from the Crystallography Open Database", "before_relaxation": {"space_group": "Fd-3m", "origin_choice": 2, "cell": {"a": 10.812}, "sites": [["Hg", "8a", 0.125, 0.125, 0.125], ["In", "16d", 0.5, 0.5, 0.5], ["S", "32e", 0.263, 0.263, 0.263]]}}, "values": {"volume_Å3_per_atom": 23.06, "density_g_per_cm3": 5.75, "formation_energy_eV_per_atom": -0.661, "band_gap_eV": 1.01, "least_direct_gap_eV": 1.28, "magnetic_order": "none"}, "measured": ["Measured at an unlisted temperature: a = 10.812 Å (Hahn and Klingler, Zeitschrift für anorganische und allgemeine Chemie, 1950; COD 9012324). The relaxed volume is 2.2% larger. In the measured cell, the relaxed fractional coordinates put every atom within 0.06 Å of its measured place."], "notes_on_the_results": {"notes": ["Relaxed HgIn₂S₄: space group Fd-3m, 14 atoms in the primitive cell, 23.06 Å³ per atom, 5.75 g/cm³", "Neighbours: Hg has 4 S at 2.54 Å [HgS₄ tetrahedron]. In has 6 S at 2.62 Å [InS₆ octahedron, angles 85 to 95°]. S has 1 Hg at 2.54 Å and 3 In at 2.62 Å. The shortest In–In distance is 3.85 Å.", "Formation energy: −0.661 eV per atom, from solid Hg (space group R-3m), fcc In (space group Fm-3m, not its usual form) and orthorhombic S₈ (space group Fddd).", "Magnetism: no moments survive from a start with parallel spins.", "Band gap (r²SCAN+D3): 1.01 eV, indirect, from a point near k = (0.59, 0.59, 0) to Γ. The least direct gap is 1.28 eV, at Γ. Here k is in the reciprocal axes of the conventional cell."]}, "run_times": {"this_calculation": ["r²SCAN+D3 single point, 2 runs (14 atoms): 9 s (5×5×5 k-mesh) and 10 s (3×3×3 k-mesh, spin-polarised) on 4 vCPUs (Intel Xeon).", "r²SCAN+D3 relaxation (14 atoms, 4×4×4 k-mesh, 5 steps): 13 s on 4 vCPUs (Intel Xeon).", "r²SCAN+D3 single point with band energies, 3 runs (14 atoms, 3×3×3 k-mesh): from 10 s (bands at 9 k-points) to 12 s (bands at 21 k-points) on 4 vCPUs (Intel Xeon), summing to 32 s.", "s-dftd3, D3 dispersion energies at several volumes (14 atoms): 1 s on 4 vCPUs (AMD EPYC).", "Together these used 4.3 vCPU-minutes."]}}